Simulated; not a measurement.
{"material": "Au(111) on CaMoO₄(001) (scheelite structure)", "family": "metal films on oxides and halides", "design": {"metal": "Au(111)", "substrate": "CaMoO4(001)"}, "interface": "Au(111) on CaMoO₄(001) (scheelite structure)", "metal_structure": "fcc", "model": "A clean film on a clean face, at 0 K. It is strained to a common cell with at least six of its atoms to a layer, and never to a smaller one or a multiple of that, even where the two lattices match, so it usually meets the face at many different sites. The work of adhesion is the work to part them, or twice the metal's surface energy if that is less. The contact angle follows from it by the Young–Dupré equation.", "method": "r²SCAN+rVV10 with PAW at 450 eV, in the DFT code. The learned potential PET-MAD searched for the face's reconstruction and the film's placing, and DFT relaxed the lowest that it found, with the ceramic's lower half held and the film's outer layers rigid. There is no dipole correction. Each material's crystal and surface energy, and an insulator's band edges, were calculated once beforehand, and aren't among this design's timed runs.", "check_against_measurements": {"summary": "The work of adhesion was compared with published wetting, mostly read at second hand (Harding 1970, Ogino 1973, Li 1992, Gladkikh 2015, and others). Nearly all is of liquid drops, whose works were divided by 0.78, the median ratio of the liquids' measured tensions to the calculated surface energies. On 46 pairs, changes were 0.73 J/m² off, against 0.84 for predicting none, but changes of substrate alone were no better than predicting none, and Fe, Co and Ni on silica came out about 1 J/m² too low. So the least change is supported only for a change of metal. A single contact angle, fitted to all pairs, does better, at 0.60. Pairs that reacted in the laboratory were left out, though some are allowed here, such as Ti on MgO. The angle was not scored, and the height and the barrier are unchecked. Three pairs that were found later, on Y₂O₃ and BaTiO₃, were missed by 0.4 to 0.6 J/m², and leave those figures nearly as they are. Only 16 of the listed crystals were compared, so the rest are unchecked, as are films of Sb, Bi and compounds.", "properties": {"work of adhesion": {"bar": "missed, with an error in a change of 0.73 J/m² where at most 0.45 was allowed, and 73% of signs right where 80% were needed", "least_change_taken_as_resolved": "0.8 J/m²"}}, "failed": {"a work of adhesion's change between two substrates": "an error in a change of 0.68 J/m², against a bar of 0.45 and 0.60 for predicting no change"}}, "known_limit": "The work to part is the strained film's, while the metal's surface energy is the unstrained one. The contact angle, the cap on the work of adhesion and any interface energy therefore mix the two, and may be biased where the strain changes the film's area by over 5%, as it does in this cell. The size of that bias wasn't calculated.", "warnings": ["There is no Hubbard U, and no spin unless the metal is a magnet, so electrons that pass to the oxide's cations are poorly described."], "work_of_adhesion_J_per_m2": 0.48, "work_to_part_J_per_m2": 0.48, "work_to_part_before_sides_relax_J_per_m2": 0.49, "work_to_part_by_PET_MAD_J_per_m2": 0.14, "given_back_as_sides_relax_J_per_m2": {"film": 0.0, "ceramic": 0.01}, "contact_angle_degrees": 128, "metal_surface_energy_J_per_m2": 1.22, "ceramic_surface_energy_mean_of_both_faces_J_per_m2": 0.72, "first_layer_above_highest_ceramic_atom_angstrom": 2.59, "first_layer_to_nearest_ceramic_atom": {"Au–O": {"least_angstrom": 2.61, "mean_angstrom": 3.0, "film_atoms": 14, "film_atoms_near_the_least": 6, "near_means_within_angstrom": 0.35}, "Au–Ca": {"least_angstrom": 3.73, "mean_angstrom": 4.03, "film_atoms": 14, "film_atoms_near_the_least": 10, "near_means_within_angstrom": 0.35}, "Au–Mo": {"least_angstrom": 3.86, "mean_angstrom": 4.13, "film_atoms": 14, "film_atoms_near_the_least": 9, "near_means_within_angstrom": 0.35}}, "in_the_top_angstrom_of_a_cell_of_the_bare_face": "2 O and 1 Mo", "area_angstrom2": 108.2, "film_principal_strains": [0.0359, 0.0253], "angle_as_laid_between_film_shortest_in_plane_bond_and_face_shortest_repeat_degrees": 0.0, "k_mesh": [5, 2, 1], "electron_barrier_with_HSE06_edges_eV": 1.15, "ceramic_HSE06_gap_on_its_mesh_eV": 4.86, "barrier_range_over_the_middle_atoms_eV": 0.14, "barrier_definition": "The bulk's HSE06 conduction edge, lined up on the electrostatic potential at the slab's middle atoms, less the slab's r²SCAN+rVV10 Fermi level. The range is the span of those atoms' line-ups. That span is between single sites of a thin, relaxed slab, and isn't the mean's error. In 173 test designs the innermost atoms alone moved the mean by at most about 0.25 eV.", "bulk_HSE06_and_r2SCAN_edges_seconds_on_16_CPUs": 61, "crystals": ["CaMoO₄ is indexed in I41/a, with a = 5.202 Å, c = 11.306 Å, as DFT relaxed it. It started from the Crystallography Open Database's entry 1570754, which PET-MAD relaxed first."], "structure_relaxed_by_PET_MAD": {"cell_angstrom": [[5.202, 0.0, 0.0], [0.0, 20.808, 0.0], [0.0, 0.0, 30.962]], "elements": ["O", "O", "O", "O", "O", "O", "O", "O", "Ca", "Ca", "Ca", "Ca", "Mo", "Mo", "Mo", "Mo", "O", "O", "O", "O", "O", "O", "O", "O", "O", "O", "O", "O", "O", "O", "O", "O", "Ca", "Ca", "Ca", "Ca", "Mo", "Mo", "Mo", "Mo", "O", "O", "O", "O", "O", "O", "O", "O", "O", "O", "O", "O", "O", "O", "O", "O", "Ca", "Ca", "Ca", "Ca", "Mo", "Mo", "Mo", "Mo", "O", "O", "O", "O", "O", "O", "O", "O", "O", "O", "O", "O", "O", "O", "O", "O", "Ca", "Ca", "Ca", "Ca", "Mo", "Mo", "Mo", "Mo", "O", "O", "O", "O", "O", "O", "O", "O", "Au", "Au", "Au", "Au", "Au", "Au", "Au", "Au", "Au", "Au", "Au", "Au", "Au", "Au", "Au", "Au", "Au", "Au", "Au", "Au", "Au", "Au", "Au", "Au", "Au", "Au", "Au", "Au", "Au", "Au", "Au", "Au", "Au", "Au", "Au", "Au", "Au", "Au", "Au", "Au", "Au", "Au", "Au", "Au", "Au", "Au", "Au", "Au", "Au", "Au", "Au", "Au", "Au", "Au", "Au", "Au"], "positions_angstrom": [[0.867, 3.76, 5.501], [0.867, 8.962, 5.501], [0.867, 14.164, 5.501], [0.867, 19.366, 5.501], [4.338, 1.443, 5.5], [4.338, 6.645, 5.5], [4.338, 11.847, 5.5], [4.338, 17.049, 5.5], [2.602, -0.0, 6.517], [2.602, 5.202, 6.517], [2.602, 10.404, 6.517], [2.602, 15.606, 6.517], [0.002, 2.601, 6.484], [0.002, 7.803, 6.484], [0.002, 13.005, 6.484], [0.002, 18.207, 6.484], [3.912, 3.489, 7.385], [3.912, 8.691, 7.385], [3.912, 13.893, 7.385], [3.912, 19.095, 7.385], [1.293, 1.712, 7.385], [1.293, 6.914, 7.385], [1.293, 12.116, 7.385], [1.293, 17.318, 7.385], [1.252, 4.361, 8.304], [1.252, 9.563, 8.304], [1.252, 14.765, 8.304], [1.252, 19.967, 8.304], [3.952, 0.84, 8.304], [3.952, 6.042, 8.304], [3.952, 11.244, 8.304], [3.952, 16.446, 8.304], [2.602, 2.601, 9.239], [2.602, 7.803, 9.239], [2.602, 13.005, 9.239], [2.602, 18.207, 9.239], [0.001, 20.808, 9.254], [0.001, 5.202, 9.254], [0.001, 10.404, 9.254], [0.001, 15.606, 9.254], [4.408, 3.94, 10.218], [4.408, 9.142, 10.218], [4.408, 14.344, 10.218], [4.408, 19.546, 10.218], [0.794, 1.262, 10.218], [0.794, 6.464, 10.218], [0.794, 11.666, 10.218], [0.794, 16.868, 10.218], [3.401, 1.249, 11.172], [3.398, 6.454, 11.178], [3.399, 11.651, 11.185], [3.403, 16.851, 11.178], [1.798, 3.955, 11.174], [1.8, 9.155, 11.182], [1.802, 14.353, 11.174], [1.8, 19.557, 11.17], [-0.006, 2.596, 12.098], [-0.005, 7.797, 12.104], [-0.001, 13.002, 12.103], [0.0, 18.205, 12.098], [2.6, 20.806, 12.133], [2.598, 5.202, 12.14], [2.599, 10.402, 12.149], [2.601, 15.602, 12.139], [3.842, 4.345, 13.092], [3.845, 9.549, 13.108], [3.846, 14.754, 13.105], [3.845, 19.954, 13.092], [1.354, 0.845, 13.094], [1.351, 6.046, 13.108], [1.352, 11.25, 13.11], [1.355, 16.454, 13.094], [1.289, 3.46, 14.022], [1.298, 8.676, 14.03], [1.311, 13.894, 14.023], [1.308, 19.084, 14.023], [3.887, 1.714, 14.026], [3.882, 6.903, 14.03], [3.894, 12.12, 14.034], [3.902, 17.336, 14.031], [5.196, 20.801, 14.888], [5.193, 5.177, 14.898], [5.196, 10.395, 14.91], [5.198, 15.613, 14.899], [2.582, 2.579, 14.902], [2.583, 7.779, 14.903], [2.605, 13.017, 14.902], [2.607, 18.218, 14.905], [1.733, 1.397, 15.902], [1.716, 6.613, 15.912], [1.742, 11.864, 15.918], [1.758, 17.042, 15.902], [3.424, 3.759, 15.9], [3.442, 8.937, 15.918], [3.469, 14.184, 15.914], [3.453, 19.403, 15.908], [9.068, 5.176, 18.461], [6.442, 3.702, 18.464], [9.072, 8.163, 18.471], [6.438, 6.648, 18.434], [9.082, 11.119, 18.475], [6.446, 9.634, 18.471], [9.057, 14.102, 18.437], [6.434, 12.587, 18.46], [9.09, 17.047, 18.468], [6.447, 15.578, 18.453], [9.044, 20.031, 18.447], [6.435, 18.56, 18.484], [9.083, 22.994, 18.487], [6.439, 21.521, 18.445], [5.582, 5.174, 20.785], [8.179, 3.679, 20.79], [5.581, 8.124, 20.777], [8.172, 6.656, 20.766], [5.582, 11.107, 20.803], [8.179, 9.626, 20.795], [5.568, 14.076, 20.759], [8.173, 12.606, 20.774], [5.583, 17.05, 20.802], [8.177, 15.561, 20.781], [5.569, 20.039, 20.772], [8.179, 18.535, 20.786], [5.59, 23.003, 20.795], [8.175, 21.505, 20.774], [7.305, 5.158, 23.094], [4.704, 3.672, 23.094], [7.305, 8.131, 23.094], [4.704, 6.645, 23.094], [7.305, 11.104, 23.094], [4.704, 9.617, 23.094], [7.305, 14.076, 23.094], [4.704, 12.59, 23.094], [7.305, 17.049, 23.094], [4.704, 15.562, 23.094], [7.305, 20.021, 23.094], [4.704, 18.535, 23.094], [7.305, 22.994, 23.094], [4.704, 21.508, 23.094], [9.039, 5.158, 25.462], [6.438, 3.672, 25.462], [9.039, 8.131, 25.462], [6.438, 6.645, 25.462], [9.039, 11.104, 25.462], [6.438, 9.617, 25.462], [9.039, 14.076, 25.462], [6.438, 12.59, 25.462], [9.039, 17.049, 25.462], [6.438, 15.562, 25.462], [9.039, 20.021, 25.462], [6.438, 18.535, 25.462], [9.039, 22.994, 25.462], [6.438, 21.508, 25.462]]}, "structure_relaxed_by_DFT": {"cell_angstrom": [[5.202, 0.0, 0.0], [0.0, 20.808, 0.0], [0.0, 0.0, 30.962]], "elements": ["O", "O", "O", "O", "O", "O", "O", "O", "Ca", "Ca", "Ca", "Ca", "Mo", "Mo", "Mo", "Mo", "O", "O", "O", "O", "O", "O", "O", "O", "O", "O", "O", "O", "O", "O", "O", "O", "Ca", "Ca", "Ca", "Ca", "Mo", "Mo", "Mo", "Mo", "O", "O", "O", "O", "O", "O", "O", "O", "O", "O", "O", "O", "O", "O", "O", "O", "Ca", "Ca", "Ca", "Ca", "Mo", "Mo", "Mo", "Mo", "O", "O", "O", "O", "O", "O", "O", "O", "O", "O", "O", "O", "O", "O", "O", "O", "Ca", "Ca", "Ca", "Ca", "Mo", "Mo", "Mo", "Mo", "O", "O", "O", "O", "O", "O", "O", "O", "Au", "Au", "Au", "Au", "Au", "Au", "Au", "Au", "Au", "Au", "Au", "Au", "Au", "Au", "Au", "Au", "Au", "Au", "Au", "Au", "Au", "Au", "Au", "Au", "Au", "Au", "Au", "Au", "Au", "Au", "Au", "Au", "Au", "Au", "Au", "Au", "Au", "Au", "Au", "Au", "Au", "Au", "Au", "Au", "Au", "Au", "Au", "Au", "Au", "Au", "Au", "Au", "Au", "Au", "Au", "Au"], "positions_angstrom": [[0.867, 3.76, 5.501], [0.867, 8.962, 5.501], [0.867, 14.164, 5.501], [0.867, 19.366, 5.501], [4.338, 1.443, 5.5], [4.338, 6.645, 5.5], [4.338, 11.847, 5.5], [4.338, 17.049, 5.5], [2.602, -0.0, 6.517], [2.602, 5.202, 6.517], [2.602, 10.404, 6.517], [2.602, 15.606, 6.517], [0.002, 2.601, 6.484], [0.002, 7.803, 6.484], [0.002, 13.005, 6.484], [0.002, 18.207, 6.484], [3.912, 3.489, 7.385], [3.912, 8.691, 7.385], [3.912, 13.893, 7.385], [3.912, 19.095, 7.385], [1.293, 1.712, 7.385], [1.293, 6.914, 7.385], [1.293, 12.116, 7.385], [1.293, 17.318, 7.385], [1.252, 4.361, 8.304], [1.252, 9.563, 8.304], [1.252, 14.765, 8.304], [1.252, 19.967, 8.304], [3.952, 0.84, 8.304], [3.952, 6.042, 8.304], [3.952, 11.244, 8.304], [3.952, 16.446, 8.304], [2.602, 2.601, 9.239], [2.602, 7.803, 9.239], [2.602, 13.005, 9.239], [2.602, 18.207, 9.239], [0.001, 20.808, 9.254], [0.001, 5.202, 9.254], [0.001, 10.404, 9.254], [0.001, 15.606, 9.254], [4.408, 3.94, 10.218], [4.408, 9.142, 10.218], [4.408, 14.344, 10.218], [4.408, 19.546, 10.218], [0.794, 1.262, 10.218], [0.794, 6.464, 10.218], [0.794, 11.666, 10.218], [0.794, 16.868, 10.218], [3.402, 1.236, 11.131], [3.399, 6.441, 11.14], [3.401, 11.642, 11.149], [3.404, 16.841, 11.14], [1.797, 3.966, 11.136], [1.8, 9.165, 11.148], [1.803, 14.365, 11.142], [1.8, 19.57, 11.132], [-0.005, 2.6, 12.094], [-0.005, 7.802, 12.103], [0.004, 13.004, 12.105], [0.005, 18.206, 12.096], [2.601, 20.807, 12.115], [2.596, 5.203, 12.121], [2.6, 10.403, 12.131], [2.605, 15.603, 12.124], [3.837, 4.336, 13.065], [3.842, 9.543, 13.082], [3.851, 14.748, 13.076], [3.847, 19.944, 13.06], [1.354, 0.862, 13.057], [1.348, 6.058, 13.071], [1.356, 11.261, 13.081], [1.363, 16.468, 13.068], [1.287, 3.487, 13.951], [1.291, 8.695, 13.965], [1.314, 13.915, 13.955], [1.315, 19.114, 13.94], [3.888, 1.696, 13.94], [3.883, 6.887, 13.95], [3.906, 12.107, 13.965], [3.915, 17.321, 13.957], [5.202, 20.809, 14.879], [5.187, 5.18, 14.897], [5.2, 10.4, 14.917], [5.214, 15.624, 14.903], [2.584, 2.581, 14.818], [2.583, 7.778, 14.827], [2.613, 13.02, 14.83], [2.618, 18.23, 14.821], [1.735, 1.416, 15.821], [1.723, 6.621, 15.835], [1.75, 11.88, 15.846], [1.766, 17.081, 15.83], [3.433, 3.733, 15.827], [3.446, 8.914, 15.847], [3.474, 14.174, 15.841], [3.467, 19.397, 15.826], [9.088, 5.174, 18.431], [6.445, 3.696, 18.441], [9.082, 8.151, 18.44], [6.444, 6.636, 18.424], [9.086, 11.105, 18.432], [6.442, 9.626, 18.428], [9.054, 14.088, 18.425], [6.423, 12.58, 18.435], [9.083, 17.027, 18.443], [6.43, 15.55, 18.429], [9.054, 20.026, 18.42], [6.421, 18.546, 18.452], [9.091, 22.985, 18.457], [6.437, 21.498, 18.421], [5.584, 5.17, 20.733], [8.182, 3.676, 20.718], [5.589, 8.13, 20.722], [8.18, 6.658, 20.705], [5.579, 11.103, 20.739], [8.173, 9.626, 20.722], [5.57, 14.071, 20.717], [8.174, 12.597, 20.704], [5.583, 17.05, 20.74], [8.168, 15.562, 20.721], [5.57, 20.034, 20.72], [8.177, 18.53, 20.711], [5.598, 23.003, 20.732], [8.174, 21.507, 20.712], [7.301, 5.163, 22.986], [4.7, 3.676, 22.986], [7.301, 8.135, 22.986], [4.7, 6.649, 22.986], [7.301, 11.108, 22.986], [4.7, 9.622, 22.986], [7.301, 14.08, 22.986], [4.7, 12.594, 22.986], [7.301, 17.053, 22.986], [4.7, 15.567, 22.986], [7.301, 20.026, 22.986], [4.7, 18.539, 22.986], [7.301, 22.998, 22.986], [4.7, 21.512, 22.986], [9.035, 5.163, 25.354], [6.434, 3.676, 25.354], [9.035, 8.135, 25.354], [6.434, 6.649, 25.354], [9.035, 11.108, 25.354], [6.434, 9.622, 25.354], [9.035, 14.08, 25.354], [6.434, 12.594, 25.354], [9.035, 17.053, 25.354], [6.434, 15.567, 25.354], [9.035, 20.026, 25.354], [6.434, 18.539, 25.354], [9.035, 22.998, 25.354], [6.434, 21.512, 25.354]]}, "run_times": ["search of a film's placings with PET-MAD (152 atoms): 205 s on 16 vCPUs (AMD EPYC).", "r²SCAN+rVV10 relaxation of a slab, 5 runs (56 to 152 atoms): 101 to 703 s each on 16 vCPUs (AMD EPYC, Intel Xeon).", "r²SCAN+rVV10 levels of a slab (152 atoms): 336 s on 16 vCPUs (Intel Xeon)."]}